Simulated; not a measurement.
{"formula": "NbMnPt6", "space_group": "P4/mmm", "property": "Bader charges", "method": {"name": "r²SCAN, with Bader's analysis of the density", "program": "our DFT code", "known_error": "In our tests on over 100 crystals, our DFT code's and VASP's mean charges of an element differed by 0.01 e in the median, and by about 0.3 e at most, in perchlorates, where our DFT code's match a calculation with all the electrons."}, "notes": ["Sites are numbered by element in the order of the structure's list, and are given only where an element's atoms differ by 0.05 e or more.", "A Bader charge is not an oxidation state: in a salt it's usually smaller, and in an alloy it also counts how the atoms share the space.", "Our own script averages the atoms' charges, and gives any maximum of the density on a bond between two like atoms of a non-metal or metalloid to those atoms.", "Electrons between the atoms, as in an electride, count as an atom's unless the density has a maximum there.", "The values leave out spin–orbit coupling.", "The remaining notes are on the crystal's structure and ground state.", "r²SCAN can give a metal moments that are too large, or that the real one lacks, and can choose the wrong order."], "caution": "The crystal's structure or ground state is in some doubt; see the notes after the results.", "structure": {"cell": {"a": 3.956, "c": 7.845}, "sites": [["Nb", "1a", 0, 0, 0], ["Mn", "1b", 0, 0, 0.5], ["Pt", "1c", 0.5, 0.5, 0], ["Pt", "1d", 0.5, 0.5, 0.5], ["Pt", "4i", 0, 0.5, 0.2469]], "relaxed_in": "r²SCAN", "starting_structure": "a calculated one from the Alexandria database"}, "values": {"mean_charges_e": {"Nb": 1.76, "Mn": 1.1, "Pt": -0.48}, "charges_of_unlike_sites_e": {"Pt1": -0.52, "Pt2": -0.43, "Pt3": -0.48}, "mean_basin_volumes_Å3": {"Nb": 11.3, "Mn": 10.0, "Pt": 16.9}}, "ground_state": {"method": "r²SCAN", "program": "our DFT code", "energy_above_hull_meV_per_atom": 0, "magnetic_order": "ferromagnetic", "kind_of_order_is_decided_in_this_method": false}, "notes_on_the_results": {"notes": ["The remaining notes are on the crystal's structure and ground state.", "The magnetic order is undecided, since the lowest states are too close to rank with confidence."]}, "run_times": {"this_property": ["Our DFT code, r²SCAN single point with Bader charges (8 atoms, 800 k-points, spin-polarised): 79 s on 4 vCPUs (AMD EPYC)."]}}